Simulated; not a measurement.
{"formula": "TlPmCdCl6", "space_group": "P-31c", "property": "band gap", "method": {"name": "HSE06, without phonons or spin–orbit coupling, but for the values that name the coupling", "program": "our DFT code"}, "notes": ["Real 4f levels can lie within the gap, and absorb light below it.", "In our tests on five halides of Tl or Pb, HSE06's gap with the coupling was 0.4 to 1.0 eV narrower than the measured one.", "The remaining notes are on the crystal's structure and ground state.", "Pm is calculated as trivalent, with its 4f electrons held in the core, so their moment and levels are left out. Its PAW file is pslibrary's, regenerated with an added f projector that was set by agreement with VASP.", "The ground state's values with spin–orbit coupling are our DFT code's without it, plus the changes that VASP finds in r²SCAN, since our DFT code can't add it with our PAW files that hold 4f electrons in the core."], "values": {"band_gap_eV": 4.57, "gap_type": "direct", "valence_top_at": "Γ", "conduction_bottom_at": "Γ", "least_direct_gap_eV": 4.57, "band_gap_with_spin_orbit_eV": 4.54, "least_direct_gap_with_spin_orbit_eV": 4.54}, "structure": {"cell": {"a": 6.983, "c": 13.2}, "sites": [["Tl", "2b", 0, 0, 0], ["Pm", "2c", "1/3", "2/3", 0.25], ["Cd", "2d", "2/3", "1/3", 0.25], ["Cl", "12i", 0.0098, 0.3803, 0.6336]], "relaxed_in": "r²SCAN+rVV10", "starting_structure": "a calculated one from the Alexandria database"}, "ground_state": {"method": "r²SCAN+rVV10", "program": "our DFT code", "energy_above_hull_meV_per_atom": 76, "band_gap_eV": 3.91, "band_gap_with_spin_orbit_eV": 3.87, "magnetic_order_without_4f_moments": "none"}, "notes_on_the_results": {"notes": ["The gap with spin–orbit coupling is HSE06's, less the 0.03 eV that the coupling takes from the gap in VASP's r²SCAN on this structure. That is only an estimate. The least direct gap with it is estimated in the same way. The coupling can't be added in our DFT code, since our PAW files with 4f electrons in the core are only scalar-relativistic."], "on_the_method": {"known_error": "In our tests on ten ionic halides to which it gave 4 to 6 eV, HSE06 was 1.1 to 2.6 eV narrower than the measured band gap."}}, "run_times": {"this_property": ["Our DFT code, HSE06 single point with band energies (18 atoms, 12 k-points, bands at 4 k-points): 2.4 min on 16 vCPUs (Intel Xeon)."]}}